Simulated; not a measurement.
{"formula": "BaFeF4", "space_group": "Cmc2_1", "property": "the electronic and static permittivities, Born charges and optical vibrations at Γ", "method": {"name": "the dielectric response, starting from the crystal as relaxed in PBEsol", "program": "our DFT code", "run_in": "PBEsol", "as_run": ["Our DFT code calculated the response to a field and the vibrations at Γ by perturbation theory in PBEsol, for the relaxed crystal, in its magnetic order and averaged over that order's domains."], "by_quantity": ["birefringence: PBEsol, of the electrons alone, at long wavelengths; in size", "refractive index: PBEsol, of the electrons alone, at long wavelengths"], "in_general": "Perturbation theory gives the electronic permittivity and, except in most magnets, the Born charges. Where it can't take the ground state's functional, another stands in. Harmonic vibrations give the ions' part. Against measurements, r²SCAN's electronic permittivity was typically 5% off (HSE06's 2%), at worst 31% high or 66% low, and the top frequency 3%. Across 120 crystals, r²SCAN's static permittivity was typically 4% off below 20, and 21% above. Our DFT code gives the electrons' response and force constants. A repeat uses VASP. Our own scripts take slopes where runs give only forces or Berry phases, impose symmetry and sum rules, find the modes, and apply Gonze and Lee's formulas.", "caveats": ["In our tests r²SCAN's ε∞ was 7% above measurement in GaAs, but 29% in Cu₂O, whose band edge has d states."]}, "notes": ["Our DFT code calculated the response to a field and the vibrations at Γ by perturbation theory in PBEsol, for the relaxed crystal, in its magnetic order and averaged over that order's domains."], "caution": "Some of these results are doubtful; see the notes after them.", "values": {"electronic_permittivity": 2.98, "static_permittivity": 12.4, "refractive_index": 1.725, "birefringence": 0.101, "lowest_optical_vibration_at_Γ_in_cm⁻¹": 57, "highest_vibration_at_Γ_without_the_longitudinal_shift_in_cm⁻¹": 471, "highest_vibration_at_Γ_with_the_longitudinal_shift_in_cm⁻¹": 506}, "structure": {"cell": {"a": 4.267, "b": 14.849, "c": 5.608}, "sites": [["Ba", "4a", 0, 0.1505, 0], ["Fe", "4a", 0, 0.412, 0.0347], ["F", "4a", 0, 0.0845, 0.5354], ["F", "4a", 0, 0.3022, 0.2402], ["F", "4a", 0, 0.3239, 0.763], ["F", "4a", 0, 0.4688, 0.3889]], "relaxed_in": "PBEsol", "starting_structure": "a measured one from the Crystallography Open Database"}, "notes_on_the_results": {"notes": ["Electronic permittivity ε∞, with the ions held: 3.16 along a, 2.81 along b and 2.96 along c, with a mean of 2.98. Well below the gap and above the vibrations, the mean gives a refractive index of 1.725, and the birefringence is 0.101. In PBEsol, whose gaps are usually too narrow, the least direct gap is only 0.36 eV, so the index and the figures that follow from it may be too large. In our tests r²SCAN's ε∞ was 7% above measurement in GaAs, but 29% in Cu₂O, whose band edge has d states.", "Born charges in e, as means over directions: Ba +2.77 (principal values +2.43, +2.91 and +2.97), Fe +2.26, F1 −1.24 (principal values −1.94, −0.99 and −0.77), F2 −1.32 (principal values −1.56, −1.27 and −1.14), F3 −1.30 (principal values −1.61, −1.20 and −1.10), F4 −1.17 (principal values −1.68, −0.96 and −0.86). For a shift and a field along c they are +2.81, +2.17, −0.96, −1.27, −1.49 and −1.25.", "Static permittivity, with the ions free and the cell held: 9.65 along a, 16.0 along b and 11.6 along c, with a mean of 12.4. Of the 9.44 that the ions add to the mean, 2.68 comes from the vibration at 57 cm⁻¹ (kinetic energy 64% Ba and 28% F), 1.42 from that at 205 cm⁻¹ (73% F and 20% Fe) and 0.83 from that at 83 cm⁻¹ (48% F, 31% Ba and 22% Fe). The polar vibrations' mean frequency, weighted by what each adds and taken over inverse squares, is 87 cm⁻¹.", "Optical vibrations at Γ, without the longitudinal shift, run from 57 to 471 cm⁻¹, and number 33. The lowest one's kinetic energy is 64% Ba and 28% F, and the highest one's 89% F and 11% Fe. With the field that a long polar wave brings, the highest frequency in any direction is 506 cm⁻¹, and that vibration's kinetic energy is 72% F and 27% Fe."], "on_the_method": {"caveats": ["In PBEsol, whose gaps are usually too narrow, the least direct gap is only 0.36 eV, so the index and the figures that follow from it may be too large."]}}, "run_times": {"this_calculation": ["Our DFT code, PBEsol DFPT Γ-point phonons, permittivity and Born charges with their ground state (24 atoms, 120 k-points, 144-point k-mesh for the field's response in a reduced basis, spin-polarised): 31 min on 32 vCPUs (AMD EPYC)."]}}